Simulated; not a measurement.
{"material": "amorphous TiO₂", "defect": "interstitial Pt", "method": "These results are calculated by density functional theory, in the hybrid HSE06 unless a key names another functional. The film is modelled by 6 periodic cells, with no surface, which were chosen from 8 for a low energy and a wide gap. First the learned potential PET-MAD-S 1.6 quenched them from the melt at about 50 K/ps, with springs to keep hot anions from pairing. r²SCAN then aged each by keeping whichever of over 100 local disturbances lowered it, and r²SCAN+rVV10 relaxed it to zero stress. Plain r²SCAN then relaxed its atoms once more. Each site is a random hollow of a cell. The film only relaxes about the defect, and isn't melted or annealed with it, so an impurity that was there during growth may be bonded otherwise. The search can move the defect by a bond or more, and to another place at each charge. Our plane-wave PAW DFT code relaxed each charge at fixed volume and spin, first in r²SCAN (500 eV) from distorted starts and from the neighbouring charges' structures, and then in HSE06 (450 eV) from the best of those, and at some sites also from the bond that two holes make in the cell with nothing added, at Γ. Spin–orbit coupling and zero-point motion are left out. Charged cells have Kumagai and Oba's correction, and vertical levels that of Gake et al., both in our own code, with the film's dielectric constants from perturbation theory in r²SCAN, at Γ in one to three of its cells. A carrier that is trapped away from the defect gets a point charge of its own, even in a neutral cell. Where such a neutral has one pair and no spin, the defect's point charge is shifted by the dipole of the ions' moves. With a distant carrier the correction is rough, and can be off by more than the error stated below.", "known_error": "In our tests, mostly on vacancies, H and main-group guests in oxides and nitrides, a site's thermodynamic level in HSE06 moved by 0.05 eV in VASP at the same structures (root mean square), by 0.2 in a cell four times as large, and by 0.2 with 60% more starts, which moved a mean of six sites by 0.1. Most hardly moved, and a few by 1 eV or more. Those starts moved HSE06's vertical levels by 0.4 eV, and formation energies in both HSE06 and r²SCAN by 0.2, apart from two sites in Si₃N₄. Where we compared them, HSE06's gaps of such cells lay from about 1.5 eV under measured ones (SiO₂ and AlN) to about 1 over (Nb₂O₅), so whether a level near an edge is in a real film's gap isn't settled.", "check_against_measurements": "In HSE06, eleven vertical levels in amorphous oxides were 0.9 eV from measured absorption, photoemission and detrapping energies (root mean square), which misses our bar of 0.6, though an absorption also has the attraction that these leave out. The error in a change was 1.2 eV, against 2.1 for predicting none. HSE06's thermodynamic levels in two silicate glasses failed against redox potentials in melts: under 80% of pairs were in order, and changes were worse than predicting none. A melt compensates each charge and these cells don't, and the errors follow the defect's charge, by about 1 eV for each unit.", "definitions": "A level is the Fermi level at which two relaxed charges are equal in energy, whatever barrier lies between them. A vertical level keeps the atoms of its first charge, and has no attraction between electron and hole. Each method's edges are its own highest filled and lowest empty levels of the same cell with nothing added. They can be tail states, and they and the film's own traps can lie on the miscoordinated atoms that a fast quench leaves. U is the level at which a charge gains an electron less that at which it loses one. It is given only at sites where every carrier is on or beside the defect, and the spin on the Pt changes in both steps with no bond between anions made or broken, so its mean needn't be the difference of the mean levels. A carrier counts as spread if under about half of it lies in a sphere of 15 atoms' volume. So small a cell can't hold a shallow, hydrogen-like state. A state with no unpaired electron is spin-restricted. Some vertical levels' final states were also tried with two unpaired electrons, of parallel or opposed spins, and the lowest that is on or beside the defect counts. Each method has its own state of each charge, which is the lowest that it found before any correction, except that one with a spread carrier has to be 0.7 eV lower to count, and one with a carrier trapped elsewhere 0.5 eV. Charges that weren't tried can be lower, as the film itself can trap further carriers. A bond is any contact within 0.45 Å of the covalent radii's sum that no third atom bridges at over 80°. But two cations, or two anions, that have two N or O neighbours in common count as bonded only if they share a filled orbital near the gap. Formation energies have the Fermi level at the method's own valence edge, and exchange atoms with fcc Pt. They leave out what the glass itself gained, where undoing the defect shows a gain. If the Pt held all the change, its formal valence would be the charge. An atom's spin or share is that in its Voronoi cell. Where a state lists contacts between the film's cations, two that have an N or O neighbour in common appear only if they share a filled orbital near the gap. A real bond can be missing from that list.", "charges_tried": ["+4", "+3", "+2", "+1", "0", "−1"], "site": "6 of 6", "place_angstrom": [9.47, 1.34, 1.18], "the_host_cells_atoms_by_number_of_bonds_in_r2scan": {"O": {"2": 15, "3": 45, "4": 12}, "Ti": {"5": 8, "6": 23, "7": 5}}, "structure_before_relaxing_made_from_the_r2scan_host": {"lattice_angstrom": [[10.582, -0.169, -0.152], [-0.168, 10.951, 0.12], [-0.153, 0.122, 10.548]], "positions_angstrom": {"O1": [-0.01, 3.15, 8.22], "O2": [9.37, 5.27, 8.88], "O3": [4.66, -0.02, 1.69], "O4": [3.52, 3.83, 6.7], "O5": [1.16, 2.45, 2.52], "O6": [7.96, 3.39, 7.78], "O7": [9.93, 7.89, 6.51], "O8": [0.43, 7.26, 8.75], "O9": [1.83, 9.92, 9.15], "O10": [1.32, 9.81, 6.56], "O11": [4.61, 10.17, 10.16], "O12": [5.74, 5.97, 4.16], "O13": [5.62, 3.78, 8.56], "O14": [8.03, 3.57, 0.27], "O15": [0.67, 0.61, 4.63], "O16": [9.16, 1.46, 3.09], "O17": [7.42, 1.65, 5.21], "O18": [1.47, 5.74, 0.22], "O19": [4.72, 2.76, 0.78], "O20": [10.18, -0.33, 0.87], "O21": [1.76, 2.77, 5.14], "O22": [5.36, 8.09, 8.54], "O23": [0.26, 4.29, 3.61], "O24": [9.64, 9.71, 8.53], "O25": [5.68, 10.99, 4.35], "O26": [4.63, 3.5, 3.89], "O27": [6.1, 4.71, 1.46], "O28": [6.47, 1.17, 0.17], "O29": [2.71, 4.11, 1.88], "O30": [10.23, 8.82, 3.35], "O31": [8.55, 1.42, 9.38], "O32": [7.33, 10.29, 2.22], "O33": [3.77, 10.02, 7.43], "O34": [6.11, 7.77, 0.71], "O35": [7.59, 6.44, 2.45], "O36": [2.42, 8.8, 2.45], "O37": [0.41, 1.0, 9.59], "O38": [1.6, 11.02, 2.26], "O39": [7.51, 7.66, 5.13], "O40": [1.88, 4.78, 8.23], "O41": [8.64, 7.13, 0.03], "O42": [3.81, 5.35, 9.89], "O43": [2.73, 7.62, 7.74], "O44": [9.64, 6.5, 4.27], "O45": [8.19, 5.31, 6.35], "O46": [0.36, 5.3, 6.32], "O47": [4.0, 1.53, 8.75], "O48": [7.36, 9.68, 10.12], "O49": [9.75, 5.23, 1.09], "O50": [1.84, 1.57, 7.21], "O51": [6.51, 9.68, 6.74], "O52": [2.88, 5.04, 4.55], "O53": [3.11, 10.13, 4.9], "O54": [6.7, 5.86, 9.69], "O55": [5.56, 5.92, 6.8], "O56": [6.58, 1.99, 2.82], "O57": [8.51, 10.13, 4.84], "O58": [3.34, 1.38, 3.77], "O59": [4.65, 8.32, 5.73], "O60": [1.79, 7.45, 5.09], "O61": [7.66, 7.31, 7.89], "O62": [5.93, 3.48, 5.94], "O63": [0.57, 8.12, 0.8], "O64": [5.29, 8.68, 2.81], "O65": [2.96, 7.82, 10.3], "O66": [0.15, 3.09, 0.41], "O67": [2.66, 1.29, 0.13], "O68": [7.97, 4.11, 4.16], "O69": [9.87, 2.75, 5.64], "O70": [4.68, 1.25, 6.09], "O71": [1.31, 6.26, 2.64], "O72": [4.0, 6.35, 1.9], "Ti73": [6.78, 5.05, 8.0], "Ti74": [7.83, 5.43, 0.76], "Ti75": [2.17, 0.76, 5.47], "Ti76": [6.95, 7.91, 9.56], "Ti77": [10.16, 6.58, 10.28], "Ti78": [2.37, 7.3, 1.41], "Ti79": [5.65, 1.98, 4.56], "Ti80": [6.58, 2.72, 1.18], "Ti81": [0.74, 4.36, 1.75], "Ti82": [4.63, 4.91, 5.28], "Ti83": [11.09, 9.3, 1.92], "Ti84": [7.84, 5.87, 4.22], "Ti85": [0.95, 1.36, 0.87], "Ti86": [4.27, 4.63, 0.94], "Ti87": [-0.04, 2.32, 4.13], "Ti88": [3.79, 9.01, 8.99], "Ti89": [0.86, 6.01, 4.39], "Ti90": [5.02, 10.27, 5.98], "Ti91": [7.78, 0.33, 3.63], "Ti92": [4.69, 2.73, 7.41], "Ti93": [8.13, 3.26, 5.85], "Ti94": [9.2, 3.14, 9.23], "Ti95": [3.24, 10.59, 3.04], "Ti96": [9.7, 6.07, 7.18], "Ti97": [6.29, 7.83, 6.63], "Ti98": [2.78, 3.29, 3.62], "Ti99": [9.21, 8.47, 4.88], "Ti100": [4.68, 1.02, -0.04], "Ti101": [2.35, 6.23, 9.11], "Ti102": [1.21, 3.59, 6.98], "Ti103": [0.48, 9.05, 8.02], "Ti104": [9.09, -0.21, 9.76], "Ti105": [2.06, 0.79, 8.9], "Ti106": [2.75, 8.54, 6.1], "Ti107": [5.65, 6.99, 2.47], "Ti108": [5.99, 9.63, 1.24], "Pt109": [9.47, 1.34, 1.18]}}, "gap_in_hse06_ev": 4.19, "gap_in_r2scan_ev": 2.93, "levels": [{"charges": "+4/+3", "above_valence_edge_in_hse06_ev": 2.09, "below_conduction_edge_in_hse06_ev": 2.1, "above_valence_edge_in_r2scan_ev": 0.72, "notes_on_hse06": ["Here a carrier lies mainly on the film's atoms beyond the defect's first neighbours at charge +4, in a trap that the film has anyway or that the defect made."]}, {"charges": "+3/+2", "above_valence_edge_in_hse06_ev": 1.17, "below_conduction_edge_in_hse06_ev": 3.02, "above_valence_edge_in_r2scan_ev": 0.65}, {"charges": "+2/+1", "above_valence_edge_in_hse06_ev": 3.26, "below_conduction_edge_in_hse06_ev": 0.93, "above_valence_edge_in_r2scan_ev": 2.42}, {"charges": "+1/0", "above_valence_edge_in_hse06_ev": 2.3, "below_conduction_edge_in_hse06_ev": 1.89, "above_valence_edge_in_r2scan_ev": 1.39}, {"charges": "0/−1", "above_valence_edge_in_hse06_ev": 3.57, "below_conduction_edge_in_hse06_ev": 0.61, "above_valence_edge_in_r2scan_ev": 2.92, "notes_on_hse06": ["Here a carrier lies mainly on the film's atoms beyond the defect's first neighbours at charge −1, in a trap that the film has anyway or that the defect made."]}, {"charges": "+4/+2", "above_valence_edge_in_hse06_ev": 1.63, "below_conduction_edge_in_hse06_ev": 2.56, "above_valence_edge_in_r2scan_ev": 0.69, "notes_on_hse06": ["Here a carrier lies mainly on the film's atoms beyond the defect's first neighbours at charge +4, in a trap that the film has anyway or that the defect made."]}, {"charges": "+2/0", "above_valence_edge_in_hse06_ev": 2.78, "below_conduction_edge_in_hse06_ev": 1.41, "above_valence_edge_in_r2scan_ev": 1.91}], "vertical_levels": [{"from_charge": "+3", "to_charge": "+4", "above_valence_edge_in_hse06_ev": -0.24, "below_conduction_edge_in_hse06_ev": 4.43, "notes_on_hse06": ["Here it lies within the valence band."]}, {"from_charge": "+3", "to_charge": "+2", "above_valence_edge_in_hse06_ev": 2.5, "below_conduction_edge_in_hse06_ev": 1.69}, {"from_charge": "+2", "to_charge": "+3", "above_valence_edge_in_hse06_ev": 0.06, "below_conduction_edge_in_hse06_ev": 4.12}, {"from_charge": "+1", "to_charge": "+2", "above_valence_edge_in_hse06_ev": 1.49, "below_conduction_edge_in_hse06_ev": 2.69}, {"from_charge": "+1", "to_charge": "0", "above_valence_edge_in_hse06_ev": 3.83, "below_conduction_edge_in_hse06_ev": 0.35}, {"from_charge": "0", "to_charge": "+1", "above_valence_edge_in_hse06_ev": 0.9, "below_conduction_edge_in_hse06_ev": 3.29}], "u_by_charge_in_hse06_ev": {"+2": 2.09, "+1": -0.96}, "states_in_hse06": [{"charge": "+4", "unpaired_electrons": 0, "carriers": "some trapped elsewhere in the film", "lowest_of_the_charges_tried_at_fermi_levels": "below 1.63 eV", "formation_energy_in_r2scan_ev": -2.94, "correction_included_in_hse06_ev": 1.85, "bonds_of_the_added_Pt": "O at 1.95, O at 1.99, O at 2.00, O at 2.00 Å", "new_bonds_between_anions": ["O6–O13 at 1.42 Å"], "trapped_pairs": [{"what": "two holes, in a new bond", "mainly_on": [{"atom": "O6", "from_the_added_atom_angstrom": 5.8, "bonds": "O at 1.42, Ti at 1.99, Ti at 2.29, Ti at 2.34 Å"}, {"atom": "O13", "from_the_added_atom_angstrom": 6.0, "bonds": "O at 1.42, Ti at 1.99, Ti at 2.06 Å"}]}], "other_minima": [{"uncorrected_energy_over_this_in_hse06_ev": 0.57, "unpaired_electrons": 0, "carriers": "on or beside the defect"}, {"uncorrected_energy_over_this_in_hse06_ev": 0.66, "unpaired_electrons": 2, "carriers": "on or beside the defect"}, {"uncorrected_energy_over_this_in_hse06_ev": 1.42, "unpaired_electrons": 2, "carriers": "on or beside the defect"}], "unpaired_electrons_tried_in_either_method": [0, 2, 4], "starts": {"HSE06": 5, "r²SCAN": 23}, "largest_force_ev_per_angstrom": 0.035, "relaxed_positions_of_atoms_that_moved_over_0.15_angstrom": {"O1": [-0.24, 3.21, 8.13], "O2": [9.2, 5.23, 8.87], "O6": [7.49, 3.44, 7.91], "O11": [4.57, 10.26, 10.01], "O13": [6.18, 3.52, 8.44], "O17": [7.23, 1.59, 5.21], "O20": [9.84, -1.29, 0.48], "O24": [9.67, 9.81, 8.26], "O25": [5.49, 10.88, 4.29], "O26": [4.62, 3.68, 3.8], "O30": [10.32, 8.7, 3.4], "O32": [7.33, 10.48, 2.19], "O34": [6.13, 8.07, 0.77], "O36": [2.43, 8.95, 2.29], "O37": [0.41, 0.97, 9.76], "O38": [0.65, 11.17, 2.05], "O48": [7.27, 9.78, 9.86], "O58": [3.44, 1.59, 3.96], "O63": [0.66, 7.94, 0.79], "O64": [5.08, 8.54, 3.11], "O66": [0.2, 3.24, 0.36], "O69": [9.67, 2.72, 5.57], "Ti73": [6.98, 5.36, 7.99], "Ti79": [5.37, 2.04, 4.42], "Ti81": [0.78, 4.5, 1.81], "Ti83": [11.08, 9.13, 1.89], "Ti85": [1.14, 1.65, 0.87], "Ti89": [1.02, 5.99, 4.43], "Ti91": [7.64, 0.32, 3.87], "Ti93": [7.94, 3.28, 5.67], "Ti94": [9.25, 3.16, 9.44], "Ti95": [4.02, 9.96, 3.17], "Ti104": [9.16, -0.21, 9.52], "Ti108": [6.24, 9.93, 0.78], "Pt109": [9.41, 0.06, 1.81]}}, {"charge": "+3", "unpaired_electrons": 1, "carriers": "on or beside the defect", "formation_energy_in_r2scan_ev": -2.22, "correction_included_in_hse06_ev": 1.44, "bonds_of_the_added_Pt": "O at 1.93, O at 1.98, O at 2.01, O at 2.05, O at 2.28 Å", "atoms_with_most_spin": [{"atom": "Pt109", "spin": 0.61}, {"atom": "O48", "spin": 0.27, "from_the_added_atom_angstrom": 2.3, "bonds": "Ti at 1.91, Ti at 1.94, Pt at 2.28 Å"}], "other_minima": [{"uncorrected_energy_over_this_in_hse06_ev": 0.05, "unpaired_electrons": 1}, {"uncorrected_energy_over_this_in_hse06_ev": 0.33, "unpaired_electrons": 1}, {"uncorrected_energy_over_this_in_hse06_ev": 1.33, "unpaired_electrons": 1, "carriers": "some trapped elsewhere in the film"}], "unpaired_electrons_tried_in_either_method": [1, 3], "starts": {"HSE06": 5, "r²SCAN": 17}, "largest_force_ev_per_angstrom": 0.018, "relaxed_positions_of_atoms_that_moved_over_0.15_angstrom": {"O3": [4.51, -0.02, 1.78], "O7": [10.04, 7.79, 6.43], "O10": [1.43, 9.77, 6.46], "O14": [7.96, 3.61, 0.43], "O20": [10.04, -0.34, 0.69], "O24": [9.85, 9.9, 7.94], "O27": [5.97, 4.82, 1.45], "O28": [6.43, 1.26, 0.29], "O30": [10.09, 8.79, 3.26], "O38": [1.37, 11.02, 2.24], "O48": [7.76, 9.71, 9.79], "O58": [3.18, 1.37, 3.76], "O64": [5.16, 8.52, 2.91], "Ti80": [6.47, 2.9, 1.32], "Ti91": [7.81, 0.33, 3.83], "Ti94": [9.32, 3.28, 9.17], "Ti95": [3.01, 10.61, 3.04], "Ti103": [0.65, 8.98, 7.86], "Ti104": [9.45, -0.17, 9.24], "Ti107": [5.63, 6.81, 2.47], "Ti108": [5.69, 9.49, 1.51], "Pt109": [8.12, 0.37, 0.6]}}, {"charge": "+2", "unpaired_electrons": 0, "carriers": "on or beside the defect", "lowest_of_the_charges_tried_at_fermi_levels": "above 1.63 eV and below 2.78 eV", "formation_energy_in_r2scan_ev": -1.57, "correction_included_in_hse06_ev": 0.82, "bonds_of_the_added_Pt": "O at 1.94, O at 1.99, O at 1.99, O at 2.00 Å", "other_minima": [{"uncorrected_energy_over_this_in_hse06_ev": 0.07, "unpaired_electrons": 0}, {"uncorrected_energy_over_this_in_hse06_ev": 0.22, "unpaired_electrons": 0}], "unpaired_electrons_tried_in_either_method": [0, 2], "starts": {"HSE06": 3, "r²SCAN": 18}, "largest_force_ev_per_angstrom": 0.025, "relaxed_positions_of_atoms_that_moved_over_0.15_angstrom": {"O17": [7.26, 1.6, 5.22], "O20": [9.83, -1.32, 0.5], "O24": [9.7, 9.83, 8.22], "O25": [5.51, 10.88, 4.29], "O26": [4.65, 3.67, 3.8], "O30": [10.32, 8.69, 3.42], "O32": [7.31, 10.48, 2.17], "O34": [6.16, 8.05, 0.78], "O36": [2.43, 8.94, 2.33], "O37": [0.4, 0.92, 9.79], "O38": [0.64, 11.17, 2.06], "O48": [7.3, 9.74, 9.83], "O58": [3.46, 1.61, 4.05], "O63": [0.67, 7.95, 0.82], "O64": [5.12, 8.55, 3.11], "O66": [0.21, 3.25, 0.38], "O69": [9.69, 2.68, 5.61], "O70": [4.84, 1.24, 6.22], "Ti79": [5.4, 2.05, 4.49], "Ti83": [11.08, 9.13, 1.91], "Ti85": [1.1, 1.67, 0.86], "Ti90": [5.03, 10.33, 6.13], "Ti91": [7.63, 0.35, 3.84], "Ti95": [4.04, 9.97, 3.19], "Ti104": [9.2, -0.23, 9.51], "Ti108": [6.29, 9.89, 0.7], "Pt109": [9.4, 0.05, 1.81]}}, {"charge": "+1", "unpaired_electrons": 1, "carriers": "on or beside the defect", "formation_energy_in_r2scan_ev": 0.85, "correction_included_in_hse06_ev": 0.36, "bonds_of_the_added_Pt": "O at 2.02, O at 2.05, O at 2.28, Ti at 2.66 Å", "atoms_with_most_spin": [{"atom": "Pt109", "spin": 0.66}, {"atom": "O20", "spin": 0.13, "from_the_added_atom_angstrom": 2.3, "bonds": "Ti at 1.85, Ti at 1.85, Pt at 2.28 Å"}], "other_minima": [{"uncorrected_energy_over_this_in_hse06_ev": 0.11, "unpaired_electrons": 1}, {"uncorrected_energy_over_this_in_hse06_ev": 0.25, "unpaired_electrons": 1, "carriers": "some trapped elsewhere in the film"}, {"uncorrected_energy_over_this_in_hse06_ev": 0.3, "unpaired_electrons": 1}], "unpaired_electrons_tried_in_either_method": [1, 3], "starts": {"HSE06": 4, "r²SCAN": 15}, "largest_force_ev_per_angstrom": 0.038, "relaxed_positions_of_atoms_that_moved_over_0.15_angstrom": {"O3": [4.51, -0.01, 1.74], "O14": [8.05, 3.59, 0.46], "O20": [9.77, -0.85, 0.75], "O24": [9.81, 9.84, 8.3], "O31": [8.64, 1.5, 9.57], "O32": [7.17, 10.24, 2.25], "O37": [0.45, 0.93, 9.77], "O38": [1.34, 11.07, 2.14], "O48": [7.44, 9.65, 9.67], "O58": [3.17, 1.39, 3.76], "O64": [5.19, 8.54, 2.87], "O66": [0.4, 3.35, 0.29], "Ti81": [0.78, 4.51, 1.8], "Ti83": [10.93, 9.3, 1.88], "Ti85": [1.08, 1.67, 0.83], "Ti94": [9.36, 3.25, 9.14], "Ti95": [2.99, 10.66, 2.98], "Ti102": [1.35, 3.67, 6.98], "Ti104": [9.12, -0.28, 9.58], "Ti108": [5.76, 9.55, 1.44], "Pt109": [9.04, 1.28, 1.06]}}, {"charge": "0", "unpaired_electrons": 0, "carriers": "on or beside the defect", "lowest_of_the_charges_tried_at_fermi_levels": "above 2.78 eV and below 3.57 eV", "formation_energy_in_r2scan_ev": 2.25, "bonds_of_the_added_Pt": "O at 1.95, O at 2.00, O at 2.37, Ti at 2.54 Å", "unpaired_electrons_tried_in_either_method": [0, 2], "starts": {"HSE06": 1, "r²SCAN": 15}, "largest_force_ev_per_angstrom": 0.023, "relaxed_positions_of_atoms_that_moved_over_0.15_angstrom": {"O20": [9.92, -1.19, 0.43], "O24": [9.75, 9.93, 8.16], "O37": [0.39, 0.96, 9.77], "O48": [7.4, 9.66, 9.65], "O63": [0.64, 7.98, 0.85], "Ti85": [1.01, 1.58, 0.92], "Ti104": [9.07, -0.23, 9.46], "Ti108": [5.79, 9.57, 1.41], "Pt109": [9.46, 0.31, 1.6]}}, {"charge": "−1", "unpaired_electrons": 1, "carriers": "some trapped elsewhere in the film", "lowest_of_the_charges_tried_at_fermi_levels": "above 3.57 eV", "formation_energy_in_r2scan_ev": 5.17, "correction_included_in_hse06_ev": -0.29, "bonds_of_the_added_Pt": "O at 1.95, O at 2.00, O at 2.38, Ti at 2.55 Å", "atoms_with_most_spin": [{"atom": "Ti102", "spin": 0.82, "from_the_added_atom_angstrom": 6.5, "bonds": "O at 1.91, O at 1.95, O at 2.05, O at 2.12, O at 2.22, O at 2.22, O at 2.43 Å"}], "other_minima": [{"uncorrected_energy_over_this_in_hse06_ev": 0.13, "unpaired_electrons": 1}], "unpaired_electrons_tried_in_either_method": [1], "starts": {"HSE06": 2, "r²SCAN": 18}, "largest_force_ev_per_angstrom": 0.041, "relaxed_positions_of_atoms_that_moved_over_0.15_angstrom": {"O20": [9.92, -1.16, 0.43], "O24": [9.76, 9.97, 8.14], "O37": [0.39, 0.96, 9.78], "O48": [7.4, 9.66, 9.66], "O66": [0.23, 3.25, 0.41], "Ti85": [1.02, 1.6, 0.91], "Ti104": [9.07, -0.19, 9.45], "Ti108": [5.81, 9.57, 1.38], "Pt109": [9.46, 0.33, 1.61]}}]}